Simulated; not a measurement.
{"what": "The passage of one O₂ molecule from the gas through graphene with a divacancy.", "series": ["Gases through graphene with a divacancy (the gas changes)", "O₂ through openings in graphene (the opening changes)", "O₂ through sheets with a divacancy (the sheet changes)"], "method": "Plane-wave PAW DFT in VASP 6.6.1, with Gaussian smearing of 0.05 eV, and a correction of the energy for the cell's dipole. Structures, and every value that names no other method, are from r²SCAN+rVV10 on a shifted 2×2 k-mesh, at its own lattice constant. Structures, paths and vibrations are on quicker settings (450 eV, coarser grids and softer datasets), and the values under energies are single points at 500 eV. At each minimum and top the next lower total moment was tried too. So was the next higher, if the free guest and the empty sheet have that much, if moments were opposed, or if the gap for turning a spin was under 1.2 eV. Where a low-lying state had two or more unpaired electrons on separate atoms, one start with those opposed was tried as well. The values of HSE06+D3(BJ), rev-vdW-DF2, RPBE+D3(0) are single points at those structures, from r²SCAN+rVV10's lowest spin state and any of another total within 0.4 eV, and not their own minima or saddles. D3 is added by the library dftd3, with no three-body term. Each value under energies includes the change that r²SCAN+rVV10 gave on a shifted 4×4 k-mesh. The periodic cell is neutral, with one guest, and the sheet free-standing, with no substrate or field. Spin is collinear, with no spin–orbit coupling. Energies are static, with no zero-point or thermal terms, except where they say so.", "search": "The learned potential PET-MAD-S 1.6 proposed the structures. It relaxed the gas from 36 random places and turns within the sheet, each at a fixed height and within 2.1 Å of the defect's middle, and from ten above it. From 0 of the lowest of those in which the gas and the sheet stayed whole, it pulled the gas out to both sides, which gave no whole way through. For its well, r²SCAN+rVV10 also relaxed the gas from just over that middle, in two turns. Minima were relaxed in r²SCAN+rVV10 with every atom free and the cell fixed. No way was tried on which the gas comes out in pieces or changes atoms with the sheet, and reactions weren't searched for, so a lower route or minimum may exist.", "lab_check": "This kind missed four of its five marks against measurements, in r²SCAN+rVV10, one of them only for want of two rates. The barriers out of bilayer silica's cage for Ar, Kr and Xe are 1% under, 11% over and 22% over those that we infer from release temperatures on Ru (Zhong et al., Adv. Funct. Mater. 29, 1806583), so their rise from Ar to Xe is 57% too steep. Ten wells on graphene are 19% deeper in all than values scaled from graphite's, and neon's twice as deep. Three wells' heights are within 4%. Of twelve measured limits on rates through perfect sheets, ten are met, and for two we have no rate. We found no measured barrier for a known vacancy, boundary or hole, so those are unchecked.", "known_errors": "The search can miss a lower path or minimum. Eight random cases were searched again, harder and from another seed: seven gave the same within 2 meV, and one a top 16% higher. In cells 1.8 times as large, three cases on graphene and h-BN had tops and wells within 7%. The other functionals are at the main one's lattice constant, so part of their spread is strain. In graphene and h-BN, RPBE gains about 0.8 eV for each Å by which the sheet's bonds lengthen in all, which can be most of a low barrier, and rev-vdW-DF2 a third of that. On the chalcogenides that turns the relaxations' noise into up to 0.01 eV, or all of helium's well. ", "definitions": "Energies count from the free, relaxed gas and the empty sheet, unless they say otherwise. The path runs from above the sheet to below it. A height is that of the gas's centre of mass over the sheet's middle plane, as that lies about the opening. A well is a minimum in which the gas is whole, and none of its atoms lies within 1.2 times their covalent radii's sum of one of the sheet's. A minimum that fails that test counts as bonded, but for a noble gas's. The energy that is simply called the well's is that of the lowest before the path's first hump, or where the faces are alike, of any deeper one after its last, whose mirror image would come first. One within the opening is any between the first and last humps, and can lie outside the sheet. The contacts are the shortest, and the tightest for the atoms' covalent radii, and needn't be whole shells. An element's widening is the mean move, away from the gas and within the sheet's plane, of its atom that is nearest to the gas and any up to 0.3 Å further. A tilt is the angle of the molecule's axis from the upward normal.", "empty_sheet": {"cell": "C70", "lattice_constant_A": 2.456, "faces_are_alike": true, "widest_straight_channel_radius_to_the_nuclei_A": 1.77, "buckling_A": 0.0, "cell_moment_muB": 0, "about": "It was relaxed from the lowest form that an earlier search, in our DFT code, had found from starts near the plain cut. One whose atoms have hopped to other sites could be lower.", "largest_move_as_the_opening_relaxed_A": 0.34}, "free_gas": {"bonds_A": ["O–O 1.223"], "moment_muB": {"r²SCAN+rVV10": 2.0, "HSE06+D3(BJ)": 2.0, "rev-vdW-DF2": 2.0, "RPBE+D3(0)": 2.0}}, "outcome": "There is no barrier to give, as the learned potential found no way on which the gas came through whole and left the sheet's atoms in their places. DFT didn't test that. The search met a minimum in which the gas has broken, 8.22 eV under the free gas in r²SCAN+rVV10, which includes any change in the sheet's own form. The barrier to that wasn't calculated.", "energies": {"well_over_the_free_gas_eV": {"r²SCAN+rVV10": -0.136, "HSE06+D3(BJ)": -0.081, "rev-vdW-DF2": -0.131, "RPBE+D3(0)": -0.095}, "bonded_minimum_over_the_free_gas_eV": {"r²SCAN+rVV10": -8.22, "HSE06+D3(BJ)": -8.45, "rev-vdW-DF2": -7.78, "RPBE+D3(0)": -6.98}}, "agreement": {"well_over_the_free_gas": "The 4 functionals span 0.055 eV (40% of r²SCAN+rVV10's value), and agree on the sign."}, "well": {"height_A": 2.9, "from_the_axis_A": 0.02, "tilt_degrees": 90, "own_bonds_A": ["O–O 1.227"], "closest_contacts_A": ["O to C 3.17", "O to C 3.17", "O to C 3.17", "O to C 3.17"], "bader_charge_e": -0.03, "largest_move_of_a_sheet_atom_A": 0.01, "cell_moment_muB": {"r²SCAN+rVV10": 2.0, "HSE06+D3(BJ)": 2.0, "rev-vdW-DF2": 2.0, "RPBE+D3(0)": 2.0}}, "bonded_minimum": {"height_A": 0.0, "from_the_axis_A": 0.0, "tilt_degrees": 53, "own_bonds_A": ["O–O 2.268"], "closest_contacts_A": ["O to C 1.38", "O to C 1.38", "O to C 1.38", "O to C 1.38"], "bader_charge_e": -2.27, "largest_move_of_a_sheet_atom_A": 0.44, "sheet_bonds_opened": ["C–C from 1.80 to 2.40 Å", "C–C from 1.80 to 2.40 Å"], "cell_moment_muB": 0}, "structures": {"about": "Cartesian positions in Å, from r²SCAN+rVV10, of the guest and then of 24 of the sheet's atoms about its way.", "cell": [[14.737, 0.0, 0.0], [-7.368, 12.762, 0.0], [0.0, 0.0, 14.0]], "empty": ["C -1.94 2.46 0.00", "C -0.87 1.54 0.00", "C -1.89 3.87 0.00", "C 1.89 -3.87 0.00", "C 0.87 -1.54 0.00", "C 1.94 -2.46 0.00", "C 1.77 0.02 0.00", "C 3.10 -0.45 0.00", "C 0.43 2.20 0.00", "C 1.69 1.47 0.00", "C -0.64 4.52 0.00", "C 0.53 3.72 0.00", "C 3.20 -1.85 0.00", "C 4.29 0.30 0.00", "C 2.95 2.32 0.00", "C -4.29 -0.30 0.00", "C -4.24 -1.71 0.00", "C -2.95 -2.32 0.00", "C -3.10 0.45 0.00", "C -1.77 -0.02 0.00", "C -3.20 1.85 0.00", "C -0.53 -3.72 0.00", "C -1.69 -1.47 0.00", "C -0.43 -2.20 0.00"], "well": ["O -0.55 0.31 2.90", "O 0.52 -0.30 2.89", "C -1.94 2.46 0.00", "C -0.87 1.54 0.00", "C -1.89 3.87 0.00", "C 1.89 -3.87 0.00", "C 0.87 -1.54 -0.01", "C 1.94 -2.46 0.00", "C 1.77 0.02 -0.01", "C 3.10 -0.45 0.00", "C 0.43 2.20 0.00", "C 1.69 1.48 0.00", "C -0.64 4.52 0.00", "C 0.53 3.72 0.00", "C 3.20 -1.85 0.00", "C 4.29 0.30 0.00", "C 2.95 2.32 0.00", "C -4.29 -0.30 0.00", "C -4.24 -1.71 0.00", "C -2.95 -2.32 0.00", "C -3.10 0.45 0.00", "C -1.77 -0.02 0.00", "C -3.20 1.85 0.00", "C -0.53 -3.72 0.00", "C -1.69 -1.48 0.00", "C -0.43 -2.20 0.00"], "bonded_minimum": ["O -0.78 0.45 0.68", "O 0.78 -0.45 -0.68", "C -1.89 2.50 0.25", "C -0.69 1.79 0.32", "C -1.86 3.91 0.12", "C 1.86 -3.91 -0.12", "C 0.69 -1.79 -0.32", "C 1.89 -2.50 -0.25", "C 1.89 0.29 -0.32", "C 3.11 -0.38 -0.25", "C 0.56 2.40 0.09", "C 1.80 1.68 -0.09", "C -0.62 4.59 0.07", "C 0.59 3.85 0.05", "C 3.12 -1.80 -0.28", "C 4.32 0.34 -0.12", "C 3.04 2.43 -0.05", "C -4.32 -0.34 0.12", "C -4.28 -1.76 0.07", "C -3.04 -2.43 0.05", "C -3.11 0.38 0.25", "C -1.89 -0.29 0.32", "C -3.12 1.80 0.28", "C -0.59 -3.85 -0.05", "C -1.80 -1.68 0.09", "C -0.56 -2.40 -0.09"]}, "run_times": ["r²SCAN+rVV10 relaxations of the perfect sheet's unit in VASP, at eight lattice constants (2 atoms): 292 s on 8 vCPUs (AMD EPYC).", "r²SCAN+rVV10 relaxation in VASP, with any trials of other spin states, 6 runs (70 to 72 atoms): 962 to 18,864 s each on 16 vCPUs (AMD EPYC, Intel Xeon).", "r²SCAN+rVV10 relaxation in VASP, with any trials of other spin states (2 atoms): 500 s on 8 vCPUs (AMD EPYC).", "a search for resting places and paths, by the learned potential PET-MAD-S 1.6 (72 atoms): 309 s on 8 vCPUs (AMD EPYC).", "single points in VASP, with any trials of other spin states, by r²SCAN+rVV10, rev-vdW-DF2, RPBE+D3(0), 3 runs (70 to 72 atoms): 2,053 to 7,003 s each on 16 vCPUs (AMD EPYC).", "single points in VASP, with any trials of other spin states, by r²SCAN+rVV10, HSE06+D3(BJ), 3 runs (70 to 72 atoms): 1,492 to 4,374 s each on 32 vCPUs (AMD EPYC, Intel Xeon).", "the guest's vibrations by finite differences, in r²SCAN+rVV10, in VASP (2 atoms): 1,235 s on 8 vCPUs (AMD EPYC).", "single points in VASP, with any trials of other spin states, by r²SCAN+rVV10, rev-vdW-DF2, RPBE+D3(0) (2 atoms): 596 s on 8 vCPUs (AMD EPYC).", "single points in VASP, with any trials of other spin states, by r²SCAN+rVV10, HSE06+D3(BJ) (2 atoms): 380 s on 8 vCPUs (AMD EPYC).", "single points in VASP, with any trials of other spin states, by r²SCAN+rVV10 (2 atoms): 155 s on 8 vCPUs (AMD EPYC)."]}